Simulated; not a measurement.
{"formula": "CeTaO4", "space_group": "P2_1/c", "property": "band gap and magnetic moments under pressure", "method": {"name": "r²SCAN+U (U = 1 eV on Ce), from cells of slightly less and more volume with the shape and atoms relaxed, at 0 K", "program": "dft", "known_error": "In our tests of r²SCAN on nine mostly stiff crystals without moments, the gap's dE/d ln V was on average 1.0 eV from the measured one and its dE/dP 7 meV per GPa, though a soft crystal's error per GPa can be many times that, and those tests say nothing of a magnet's slopes."}, "notes": ["The slopes leave out spin–orbit coupling, which can change them.", "The remaining notes are on the crystal's structure and ground state.", "In our tests on UO₂, CeO₂ and CeF₃, the gap in r²SCAN+U was about 1 to 3 eV too narrow (against the measured gaps in Chen and Kaltsoyannis, J. Phys. Chem. C 126, 11426, 2022; Lukens et al., Chemical Science, 2023; and Itoh et al., Journal of Luminescence, 2009).", "r²SCAN+U can choose the wrong magnetic order, or give one to a crystal that really has none."], "caution": "Some of these results are doubtful; see the notes after them.", "structure": {"cell": {"a": 7.667, "b": 5.524, "c": 7.77, "beta": 100.59}, "sites": [["Ce", "4e", 0.1531, 0.2272, 0.3974], ["Ta", "4e", 0.3344, 0.7326, 0.1915], ["O", "4e", 0.1175, 0.518, 0.1694], ["O", "4e", 0.1688, 0.5063, 0.6334], ["O", "4e", 0.3328, 0.658, 0.9456], ["O", "4e", 0.4446, 0.0851, 0.7937]], "relaxed_in": "r²SCAN+U (U = 1 eV on Ce)", "starting_structure": "a measured one from the Crystallography Open Database"}, "values": {"gap_slope_with_pressure_meV_per_GPa": null, "gap_slope_with_log_volume_eV": null, "least_direct_gap_slope_with_log_volume_eV": null, "log_moment_slope_with_log_volume": 0.07, "hydrostatic_bulk_modulus_GPa": 141}, "ground_state": {"method": "r²SCAN+U", "program": "dft", "energy_above_hull_meV_per_atom": 0, "band_gap_eV": 1.16, "band_gap_with_spin_orbit_eV": 1.09, "magnetic_order": "ferromagnetic", "kind_of_order_is_decided_in_this_method": false}, "notes_on_the_results": {"notes": ["With 2% less and more volume (steps of 0.02 in ln V), and the shape and atoms relaxed, in the same magnetic order, the pressure changes by +3.00 and −2.65 GPa, which is a bulk modulus of 141 GPa. Each 1% of volume changes a by 0.51%, b by 0.24% and c by 0.28%, and the angles too.", "The r²SCAN+U gap changes by −116 meV when squeezed and by +131 meV when stretched. Those make no single slope. The squeezed side alone gives a dE/d ln V of 5.78 eV and the stretched side 6.54, and neither counts as a result.", "The least direct gap changes by −114 meV when squeezed and by +130 meV when stretched. Those make no single slope. The squeezed side alone gives a dE/d ln V of 5.69 eV and the stretched side 6.48, and neither counts as a result.", "The integral of the spin density's size, which is 0.18 μB per atom, changes by −0.15% when squeezed and by +0.14% when stretched, so d ln m/d ln V is 0.07. The net moment doesn't change.", "The remaining notes are on the crystal's structure and ground state.", "The magnetic order is undecided, since the lowest states are too close to rank with confidence."]}, "run_times": {"this_property": ["r²SCAN+U relaxation in a fixed cell, 9 runs (24 atoms, 120 k-points, spin-polarised): from 4.0 min (3 steps) to 10 min (9 steps) on 16 vCPUs (AMD EPYC), summing to 62 min.", "r²SCAN+U single point with band energies, 3 runs (24 atoms, 120 k-points, spin-polarised): from 84 s to 2.1 min (both of those: bands at 59 k-points) on 16 vCPUs (AMD EPYC), summing to 5.2 min.", "Together these used 18 vCPU-hours."]}}